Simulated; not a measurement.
{"formula": "La2YMnS5", "space_group": "Cmc2_1", "property": "electric field gradients and quadrupole couplings", "method": {"name": "r²SCAN", "program": "dft", "known_error": "In our tests on 74 crystals, none a known magnet or with a U, 83 quadrupole couplings lay typically 10% from the measured ones, but small ones can be far off, and in four salts with nearly degenerate d orbitals Fe's Mössbauer splittings were mostly 1.6 to 3 times too large."}, "notes": ["The gradients are for atoms at rest. Vzz is the tensor's principal value of largest size. A coupling is the size of eQVzz/h, for the isotope's tabulated quadrupole moment Q (Stone, IAEA, INDC(NDS)-0833, 2021). A site's number counts its element's sites in the structure's order.", "The remaining notes are on the crystal's structure and ground state.", "Without a U, r²SCAN can turn an insulating sulfide or selenide with moments into a metal, as r²SCAN did GaV₄S₈ in our tests, though most such metals had no gap in HSE06 either.", "r²SCAN can give a metal moments that are too large, or that the real one lacks, and can choose the wrong order."], "caution": "Some of these results are doubtful; see the notes after them.", "values": {"sites": {"La1": {"Vzz_1e21_V_per_m2": -4.16, "asymmetry": 0.85, "isotope": "139La", "quadrupole_coupling_size_MHz": 20.7, "highest_NQR_line_MHz": 4.09}, "La2": {"Vzz_1e21_V_per_m2": -7.82, "asymmetry": 0.1, "isotope": "139La", "quadrupole_coupling_size_MHz": 39.0, "highest_NQR_line_MHz": 8.34}, "Y": {"Vzz_1e21_V_per_m2": -2.07, "asymmetry": 0.56}, "Mn": {"Vzz_1e21_V_per_m2": 6.48, "asymmetry": 0.29, "Vzz_axis": "towards a neighbouring S", "isotope": "55Mn", "quadrupole_coupling_size_MHz": 51.7, "highest_NQR_line_MHz": 15.3}, "S1": {"Vzz_1e21_V_per_m2": -1.39, "asymmetry": 0.02, "isotope": "33S", "quadrupole_coupling_size_MHz": 2.33, "highest_NQR_line_MHz": 1.16}, "S2": {"Vzz_1e21_V_per_m2": -1.85, "asymmetry": 0.15, "isotope": "33S", "quadrupole_coupling_size_MHz": 3.11, "highest_NQR_line_MHz": 1.56}, "S3": {"Vzz_1e21_V_per_m2": 1.72, "asymmetry": 0.23, "isotope": "33S", "quadrupole_coupling_size_MHz": 2.88, "highest_NQR_line_MHz": 1.46}, "S4": {"Vzz_1e21_V_per_m2": -2.08, "asymmetry": 0.81, "isotope": "33S", "quadrupole_coupling_size_MHz": 3.48, "highest_NQR_line_MHz": 1.92}, "S5": {"Vzz_1e21_V_per_m2": -1.23, "asymmetry": 0.27, "isotope": "33S", "quadrupole_coupling_size_MHz": 2.06, "highest_NQR_line_MHz": 1.04}}}, "structure": {"cell": {"a": 3.97, "b": 16.902, "c": 12.159}, "sites": [["La", "4a", 0, 0.1118, 0], ["La", "4a", 0, 0.1322, 0.3698], ["Y", "4a", 0, 0.2, 0.6698], ["Mn", "4a", 0, 0.4561, 0.2386], ["S", "4a", 0, 0.0423, 0.6354], ["S", "4a", 0, 0.2892, 0.0147], ["S", "4a", 0, 0.3175, 0.3256], ["S", "4a", 0, 0.3594, 0.6824], ["S", "4a", 0, 0.4923, 0.916]], "relaxed_in": "r²SCAN", "starting_structure": "a calculated one from the Alexandria database"}, "ground_state": {"method": "r²SCAN", "program": "dft", "energy_above_hull_meV_per_atom": 47, "magnetic_order": "antiferromagnetic"}, "notes_on_the_results": {"notes": ["By Löwdin's projections, Mn's d orbitals hold 5.44 electrons, and dxy + dx²−y² − (dxz + dyz)/2 − dz² is +0.06, with z along the axis of Vzz. These counts move charge from anions to cations, so they compare only between sites with like neighbours, and to about 0.03 electron. A positive imbalance makes Vzz more positive, but uneven p orbitals, which aren't counted, often outweigh it.", "At La1, La2, Y, S1, S2, S3, S4 and S5, a coarser mesh of k-points may change the gradient by up to a quarter, or by 0.04 × 10²¹ V/m² where it is small.", "The gradients are those of the magnetic state, whose order, uneven filling of the orbitals or slight distortion can give a site a gradient or an asymmetry that the structure's symmetry forbids. Where it makes a site's atoms differ, the largest is given. Vzz runs from −1.23 to −1.18 at S5. An NQR line leaves out the hyperfine field of that order, which would split it.", "Where the asymmetry is near 1, Vzz's sign and axis say little.", "The remaining notes are on the crystal's structure and ground state.", "The crystal's relaxation moved far from the starting structure."]}, "run_times": {"this_property": ["r²SCAN single point with electric field gradients, 2 runs (36 atoms, spin-polarised): 3.2 min (72 k-points) and 7.2 min (140 k-points) on 16 vCPUs (AMD EPYC).", "r²SCAN single point (36 atoms, 140 k-points, spin-polarised): 25 min on 16 vCPUs (Intel Xeon).", "Together these used 9.6 vCPU-hours."]}}